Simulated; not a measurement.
{"formula": "Rb2Pt3S4", "space_group": "Fmmm", "property": "point defect", "of": {"defect": "Sm on Pt's site", "site": ["Pt", "8e", 0.25, 0.25, 0]}, "method": {"name": "r²SCAN+rVV10 supercell at one k-point, searched from several starting structures in PBEsol, corrected for its size, and set against HSE06's band edges, with the 4f electrons of Sm held in the core, as many as Sm³⁺ has", "program": "VASP 6.6.1, with our DFT code for the band edges and the permittivity, and pydefect 0.10.1 for the correction", "known_error": "This sort of defect wasn't checked systematically, but donors' levels deeper than 0.1 eV were 0.4 eV from measured ones on average, and anion vacancies' 0.6 eV; any level at which the 4f shell of Sm gains or loses an electron is missing, and so is any charge that needs one; formation energies were 0.5 eV off for Schottky and Frenkel pairs, nearly all in halides, and a like calculation of neutral oxygen vacancies was 0.8 eV off."}, "notes": ["Only the nearest neighbours are listed, so longer bonds may be left out.", "The remaining notes are on the crystal's structure and ground state.", "The gap in r²SCAN+rVV10 is typically 20 to 30% too narrow, by our tests."], "caution": "Some of these results are doubtful; see the notes after them.", "structure": {"cell": {"a": 6.344, "b": 10.894, "c": 12.715}, "sites": [["Rb", "8i", 0, 0, 0.3479], ["Pt", "4a", 0, 0, 0], ["Pt", "8e", 0.25, 0.25, 0], ["S", "16m", 0, 0.1671, 0.1172]], "relaxed_in": "r²SCAN+rVV10", "starting_structure": "a measured one from the Crystallography Open Database"}, "values": {"host_band_gap_eV": 2.37, "stable_charges": [1, 0], "transition_levels": [{"charges": "+1/0", "above_valence_band_eV": 1.55, "below_conduction_band_eV": 0.82}], "formation_energy_with_fermi_level_at_valence_band_top_eV": {"+1": 1.09, "0": 2.64}, "formation_energy_with_fermi_level_in_mid_gap_eV": 2.27, "growth_for_these_energies": {"favours_the_defect": "most", "chemical_potentials_from_elements_at_0_K_eV": {"Sm": -4.83, "Pt": 0.0}, "in_equilibrium_with": ["the phases into which the crystal would decompose, in its place", "elemental Pt", "solid PtS from the Materials Project", "solid Rb₂PtS₂ from the Materials Project", "solid RbSmS₂ from the Materials Project"]}, "unpaired_electrons_outside_4f_shells": {"+1": 0, "0": 1}, "capture_of_a_carrier": {"charge_before": 0, "captures": "hole", "zero_phonon_line_eV": 1.55, "relaxation_energy_eV": 0.17, "mean_phonon_energy_meV": null, "huang_rhys_factor": null, "classical_barrier_to_nonradiative_capture_eV": null, "emission_peak_if_radiative_eV": 1.38, "emission_width_at_300_K_eV": 0.22}}, "ground_state": {"method": "r²SCAN+rVV10", "program": "our DFT code", "energy_above_hull_meV_per_atom": 16, "magnetic_order": "none"}, "notes_on_the_results": {"notes": ["Charges from +1 to −1 were calculated, in a supercell of 54 atoms whose images lie 10.9 Å apart. There, at one mean-value k-point, away from Γ, VASP relaxed eight defect structures with PBEsol, and then, with r²SCAN+rVV10, the best at each charge that the defect held. A relaxation stops, often at its first step in the second functional, once it is predicted to gain under 4 meV more in the first or 8 meV in the second, and that gain is counted. One that runs out of steps may have up to 50 meV left. The size correction (after Kumagai and Oba) uses a static permittivity of 6.9 to 10.1 by axis. Of two sites it is on the one that is lowest at a charge of +1, by 0.46 eV in PBEsol. Its other charges were started only there, and on another site its levels may differ.", "Aligned by the mean electrostatic potential, HSE06's valence-band top lies 0.49 eV below r²SCAN+rVV10's, and its conduction-band bottom 0.35 eV above r²SCAN+rVV10's, whose gap is 1.53 eV with the supercell's settings. These values leave out spin–orbit coupling, which narrows the ground state's gap by 0.02 eV. Unless it is said below, a deep level stays put while those edges move, so its depth changes by that edge's shift.", "At a charge of +1, it has 4 S at 2.70 Å and 4 Pt at 3.05 to 3.16 Å, where Pt had 4 S at 2.36 Å and 4 Pt at 3.16 Å. At a charge of 0, with one unpaired electron and 55% of the atoms' spin on one Sm, it has 4 S at 2.73 Å and 4 Pt at 3.12 to 3.20 Å, where Pt had 4 S at 2.36 Å and 4 Pt at 3.16 Å.", "The competing phases have Sm only as trivalent, so a real phase with another valence could raise the defect's least cost. These energies put the crystal 16 meV per atom above its competing phases of other formulas, which is within the functional's error, so it is taken as level with them, which narrows the chemical potentials' range or fixes them.", "At a charge of 0 the defect can capture a hole from the valence-band top, which frees 1.55 eV. The atoms then move, by 3.1 amu^½ Å in mass-weighted distance, and give 0.17 eV to phonons, so the emission peaks at 1.38 eV. Of that relaxation, 0.09 eV is the correction for the cell's size, mostly for the ions' polarisation beyond it. The motion and its forces are only those within the cell. They relax too little within the cell for the phonons' energy to be told from noise, but by a classical estimate the band is 0.22 eV wide at half its height at 300 K. As it came, that energy is 12 meV, for a Huang–Rhys factor of 14.0, which is only for information. The two states' parabolas cross 2.7 eV up, which is the classical barrier to capture without light. Any error in HSE06's gap passes into these energies. This isn't the light of a transition within Sm's own d or f shells, which wasn't calculated. With so little relaxation the barrier can't be told from noise either. In our tests in GaN, this method's emission peaks were 0.15 to 0.9 eV too low.", "The 4f electrons of Sm are held in the core, so any band edge, level or trapping that they would bring is left out. At a charge of −1 the extra electrons spread widely from each of the search's usual starting structures that settled in PBEsol, whose conduction band lies too low. So two distorted starting structures were relaxed again at a k-point where that band lies 0.19 eV higher. None gave a settled structure with those electrons localised in the gap. A DX centre isn't ruled out.", "The supercell's shape and volume were held, and the strain around this Sm reaches its images, so the formation energies may be too high or too low.", "Another form of this crystal is 1 meV per atom lower, so this one may be unstable to a distortion that this supercell can't hold."]}, "run_times": {"this_property": ["Our DFT code, r²SCAN single point, 2 runs (9 atoms): 6 s (45 k-points) and 10 s (180 k-points) on 4 vCPUs (AMD EPYC).", "Our DFT code, r²SCAN single point with band energies, 3 runs (9 atoms, 45 k-points): from 6 s (bands at 15 k-points) to 13 s (bands at 60 k-points) on 4 vCPUs (AMD EPYC), summing to 27 s.", "Our DFT code, HSE06 single point with band energies (9 atoms, 45 k-points, bands at 6 k-points): 73 s on 16 vCPUs (Intel Xeon).", "Our DFT code, r²SCAN single point with band energies (9 atoms, 5×5×5 k-mesh, bands at 4 k-points): 12 s on 4 vCPUs (Intel Xeon).", "Our DFT code, r²SCAN DFPT Γ-point phonons, permittivity and Born charges with their ground state (9 atoms, 105 k-points, further k-points of its own for the field's response): 27 s on 16 vCPUs (AMD EPYC).", "pydefect, finite-size charge corrections, 9 runs: 2 to 3 s each on 4 vCPUs (AMD EPYC), summing to 25 s.", "Its runs, timed or not, include those on the perfect crystal, and any on an element, but not those behind its hull of competing phases."]}}